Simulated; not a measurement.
{"formula": "PrFe(CN)6·4H2O", "space_group": "Cmcm", "property": "magnetic ground state among collinear orders", "method": {"name": "r²SCAN+rVV10", "program": "our DFT code", "known_error": "On insulators without a U in our tests, it told rightly whether a magnet has a net moment or is an antiferromagnet in 124 of 135, missed measured ordered moments by 0.4 μB on average, and gave an order to 9 of 22 that really have none. Its competing phases and elements may have used any of our builds. Put on one zero, their energies agreed within 0.13 meV per atom in nine of ten, but about one magnetic run in fifty ended in another state."}, "notes": ["The moments are spins alone, and a site's is that within a sphere whose radius is about 0.4 of its atom's shortest bond.", "Pr is calculated as trivalent, with its 4f electrons held in the core, so their moment and levels are left out. Its PAW file is pslibrary's, regenerated with an added f projector that was set by agreement with VASP.", "Pr's filled 4f level can really lie above the anions' bands, and narrow the gap greatly.", "Without a U, the gap in r²SCAN+rVV10 of a compound with moments on an open d shell can be several times too narrow."], "caution": "Some of these results are doubtful; see the notes after them.", "structure": {"cell": {"a": 7.508, "b": 12.775, "c": 13.543}, "sites": [["Pr", "4c", 0, 0.3199, 0.25], ["Fe", "4a", 0, 0, 0], ["C", "8f", 0, 0.1381, 0.051], ["C", "16h", 0.1831, 0.0437, 0.5877], ["O", "8f", 0, 0.3488, 0.6032], ["O", "8g", 0.2403, 0.7035, 0.25], ["N", "8f", 0, 0.2229, 0.0826], ["N", "16h", 0.2019, 0.4287, 0.1388], ["H", "8f", 0, 0.3159, 0.5384], ["H", "8f", 0, 0.4236, 0.5923], ["H", "16h", 0.1683, 0.3139, 0.692]], "relaxed_in": "r²SCAN+rVV10", "starting_structure": "a measured one from the Crystallography Open Database"}, "values": {"magnetic_order_without_4f_moments": "antiferromagnetic", "kind_of_order_is_decided_in_this_method": false, "net_moment_without_4f_moments_μB_per_formula_unit": 0.0, "site_moments_without_4f_moments_μB": {"Fe": [0.86, -0.86]}, "list_of_orders": [{"order": "spins opposed in all of the Fe–Fe pairs at 6.77 Å and half at 7.41 Å", "energy_meV_per_magnetic_atom": -0.8}, {"order": "the ground state's order (spins opposed in all of the Fe–Fe pairs at 6.77 Å and none at 7.41 Å)", "energy_meV_per_magnetic_atom": -0.7}, {"order": "spins opposed in all of the Fe–Fe pairs at 6.77 Å and all at 7.41 Å", "energy_meV_per_magnetic_atom": -0.5}, {"order": "spins opposed in half of the Fe–Fe pairs at 6.77 Å and half at 7.41 Å", "energy_meV_per_magnetic_atom": -0.4}, {"order": "parallel spins", "energy_meV_per_magnetic_atom": 0}]}, "ground_state": {"method": "r²SCAN+rVV10", "program": "our DFT code", "energy_above_hull_meV_per_atom": 259}, "notes_on_the_results": {"notes": ["By their coarse meshes of k-points, the list's energies can be several meV off.", "The magnetic order is undecided, since the lowest states are too close to rank with confidence. One of them has a net moment of 1.0 μB per formula unit, and the values are for another. Spins are opposed in all of the Fe–Fe pairs at 6.77 Å and in none at 7.41 Å. The spins form alternating (001) layers, 6.8 Å apart. With its spins parallel, the net moment is 1.00 μB per formula unit, which counts the spin outside the spheres too.", "This is the lowest state found from ten collinear starts. The list's distances and energies, per Fe, are from rougher runs with fewer k-points, on the structure relaxed from parallel spins. With the full k-points, and relaxed only where that promised a gain, this state lies 0.7 meV per Fe below parallel spins. Relaxing this order promised next to no gain, so its structure is the one to which the parallel start relaxed. The order that is lowest in the list has no final run to set against this one, so the pattern of the opposed spins is in doubt. The gap depends on the order: in r²SCAN+rVV10 and on the same k-points, another state, with a net moment of 1.0 μB per formula unit, has a gap that is 0.10 eV narrower. In the rougher runs, an opposed order at −0.8 meV per Fe has a gap in r²SCAN+rVV10 that is 0.22 eV wider than parallel spins'. The list leaves out further states, from −0.3 up."]}}